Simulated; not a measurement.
{"formula": "Li2CoSiO4", "space_group": "Pna2_1", "property": "orbital make-up of the electronic states", "method": {"name": "r²SCAN+U (U = 2.3 eV on Co), with Löwdin's projections of the states", "program": "our DFT code", "known_error": "In our tests on eleven compounds of Cr to Ni, VASP's U, which acts on other orbitals than our DFT code's, gave the d states 1 to 9 points more of the valence edge, in one made the lowest empty state another band's, and moved the d states' centre up by up to 0.4 eV and the anion's p down by up to 0.6 in the five where those were compared, while another choice of orbitals often changes a share by 10 to 60% of itself."}, "notes": ["Our DFT code projects the states on free atoms' orbitals, made orthogonal by Löwdin's method, and our own script averages over energy, so counts and shares are approximate.", "A shell's centre is the mean energy of the middle 80% of its filled states, over all its element's atoms, and its marks are the means around their 10% and 90% points. Its count includes its share of the bonds, so a formally empty shell has one too.", "What a shell has below the lowest energy that is counted, as in the 2s bands of N, O and F, is left out, so its count can be short.", "Energies are from the valence-band top, and states are counted down to −12 eV. A shell may have gaps between its marks, so its centre is a mean and needn't be a level. Weight in a distant band can pull a mark far out, and the centre too.", "The U lowers the filled states of the shell that it acts on and raises the empty ones, so these figures depend on its size.", "The shares of the highest filled and the lowest empty state are means over any states that are degenerate with them. Those within 0.3 eV can differ, since a flatter band nearby can outweigh that state.", "The rest of the states lies in shells that aren't named, such as most elements' outer s, or in no orbital, as between the atoms. Most metals' empty p shells aren't projected on, so their neighbours' counts and shares take in part of that weight.", "The remaining notes are on the crystal's structure and ground state.", "In our tests on oxides, the gap in r²SCAN with a U missed measured ones by 0.5 eV on average, and was about as often too wide as too narrow.", "r²SCAN+U can choose the wrong magnetic order, or give one to a crystal that really has none."], "caution": "The crystal's structure or ground state is in some doubt; see the notes after the results.", "structure": {"cell": {"a": 10.677, "b": 6.233, "c": 4.934}, "sites": [["Li", "4a", 0.0784, 0.243, 0], ["Li", "4a", 0.1621, 1.0006, 0.4997], ["Co", "4a", 0.1648, 0.4937, 0.4971], ["Si", "4a", 0.0861, 0.7502, 0.9927], ["O", "4a", 0.0588, 0.2469, 0.601], ["O", "4a", 0.0889, 0.7503, 0.6612], ["O", "4a", 0.1584, 0.5318, 0.0952], ["O", "4a", 0.1576, 0.9656, 0.1036]], "relaxed_in": "r²SCAN+U (U = 2.3 eV on Co)", "starting_structure": "a calculated one from the Materials Project"}, "values": {"filled_shells": {"Co 3d": {"electrons_per_atom": 7.2, "centre_eV": -2.36, "lower_mark_eV": -5.1, "upper_mark_eV": -0.2}, "Si 3p": {"electrons_per_atom": 0.9, "centre_eV": -4.77, "lower_mark_eV": -5.6, "upper_mark_eV": -2.6}, "O 2p": {"electrons_per_atom": 5.3, "centre_eV": -3.18, "lower_mark_eV": -5.7, "upper_mark_eV": -1.1}}, "shares_within_0.3_eV_of_the_valence_band_top_percent": {"Co 3d": 70, "O 2p": 28, "the rest": 1}, "shares_within_0.3_eV_of_the_conduction_band_bottom_percent": {"Co 3d": 83, "O 2p": 8, "Si 3p": 2, "the rest": 7}, "shares_of_the_highest_filled_state_percent": {"Co 3d": 65, "O 2p": 33, "the rest": 1}, "shares_of_the_lowest_empty_state_percent": {"Co 3d": 80, "O 2p": 5, "Si 3p": 3, "the rest": 12}}, "ground_state": {"method": "r²SCAN+U", "program": "our DFT code", "energy_above_hull_meV_per_atom": 0, "magnetic_order": "antiferromagnetic"}, "notes_on_the_results": {"notes": ["The remaining notes are on the crystal's structure and ground state.", "The electrons with a U may settle in several states, and this is the lowest that a search found in this cell."]}, "run_times": {"this_property": ["Our DFT code, r²SCAN+U single point with density of states (64 atoms, 36 k-points, 324-point k-mesh for the density of states, spin-polarised): 8.2 min on 16 vCPUs (AMD EPYC)."]}}